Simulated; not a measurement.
{"formula": "Li2TcBr6", "space_group": "R-3", "property": "Bader charges", "method": {"name": "r²SCAN+rVV10, with Bader's analysis of the density", "program": "our DFT code", "known_error": "In our tests on over 100 crystals, our DFT code's and VASP's mean charges of an element differed by 0.01 e in the median, and by about 0.3 e at most, in perchlorates, where our DFT code's match a calculation with all the electrons."}, "notes": ["A Bader charge is not an oxidation state: in a salt it's usually smaller, and in an alloy it also counts how the atoms share the space.", "Our own script averages the atoms' charges, and gives any maximum of the density on a bond between two like atoms of a non-metal or metalloid to those atoms.", "The remaining notes are on the crystal's structure and ground state.", "Without a U, the gap in r²SCAN+rVV10 of a compound with moments on an open d shell can be several times too narrow.", "r²SCAN+rVV10 can choose the wrong magnetic order, or give one to a crystal that really has none."], "structure": {"cell": {"a": 6.546, "c": 18.326}, "sites": [["Li", "6c", 0, 0, 0.3319], ["Tc", "3a", 0, 0, 0], ["Br", "18f", 0.0038, 0.3155, 0.0801]], "relaxed_in": "r²SCAN+rVV10", "starting_structure": "a calculated one, made by putting other elements into a structure from the Materials Project or the Crystallography Open Database and relaxing it with the learned potential PET-OMat"}, "values": {"mean_charges_e": {"Li": 0.9, "Tc": 1.43, "Br": -0.54}, "mean_basin_volumes_Å3": {"Li": 3.7, "Tc": 13.8, "Br": 34.2}}, "ground_state": {"method": "r²SCAN+rVV10", "program": "our DFT code", "energy_above_hull_meV_per_atom": 0, "magnetic_order": "antiferromagnetic"}, "run_times": {"this_property": ["Our DFT code, r²SCAN+rVV10 single point with Bader charges (18 atoms, 100 k-points, spin-polarised): 57 s on 16 vCPUs (Intel Xeon)."]}}